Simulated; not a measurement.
{"formula": "LaFe3Al9", "space_group": "C2/m", "property": "magnetocrystalline anisotropy and orbital moments", "method": {"name": "r²SCAN with spin–orbit coupling, in the projected form, by second variation, summed by tetrahedra, without the spins' canting", "program": "dft", "known_error": "On 20 ferromagnetic metals in our tests, given their measured structures and orders, it had the measured easy direction for 16 and the anisotropy constant within a factor of two for 10, but another order can reverse its sign. r²SCAN has no unique form for spins that can tilt. On 60 random magnets with small cells, in the DFT code but with smearing, older PAW data and coarser k-meshes, the spin–orbit part in its multicollinear form, which we trust less, differed from the projected form's by a median of 21%, and had the other sign for 6."}, "notes": ["The anisotropy field is 2K/M, the magnetic hardness is √(K/μ₀M²), and the bound on the energy product is for a coercivity as large as that field.", "The anisotropy is for 0 K, and includes the dipolar energy. We haven't tested the orbital moments against measurements.", "An element's sites are numbered as they come in the structure.", "The remaining notes are on the crystal's structure and ground state.", "r²SCAN puts the magnetic metals Cr, Fe and Co too low in energy beside many of their compounds, so one that has been made can seem unstable, most of all where that element is among its competing phases.", "r²SCAN can give a metal moments that are too large, or that the real one lacks, and can choose the wrong order."], "caution": "The crystal's structure or ground state is in some doubt; see the notes after the results.", "structure": {"cell": {"a": 5.051, "b": 12.785, "c": 6.736, "beta": 110.8}, "sites": [["La", "2a", 0, 0, 0], ["Fe", "2d", 0, 0.5, 0.5], ["Fe", "4e", 0.25, 0.25, 0], ["Al", "2c", 0, 0, 0.5], ["Al", "8j", 0.0992, 0.3837, 0.2208], ["Al", "8j", 0.1742, 0.1783, 0.3414]], "relaxed_in": "r²SCAN", "starting_structure": "a guess, made by putting other elements into another crystal's structure, and relaxing or resizing it with learned potentials"}, "values": {"anisotropy_constant_MJ_per_m3": 0.017, "anisotropy_energy_meV_per_magnetic_atom": 0.0073, "easy_axis": "b", "hard_axis": "[1 0 −0.56]", "direction_is_clear_of_the_k_point_error": true, "anisotropy_field_T": 0.15, "magnetic_hardness_parameter": 0.5, "bound_on_the_energy_product_kJ_per_m3": 17, "spin_magnetisation_T": 0.3, "orbital_moments_μB": {"spins along b": {"La": -0.003, "Fe1": 0.056, "Fe2": 0.053}, "spins along [1 0 0.86]": {"La": -0.008, "Fe1": 0.047, "Fe2": 0.058}}}, "ground_state": {"method": "r²SCAN", "program": "dft", "energy_above_hull_meV_per_atom": 18, "magnetic_order": "ferromagnetic", "kind_of_order_is_decided_in_this_method": false}, "notes_on_the_results": {"notes": ["Spin–orbit coupling is added to the collinear state by second variation. In r²SCAN the spin moments within atomic spheres are La −0.05, Fe1 1.82, Fe2 2.12, Al2 −0.05, Al3 −0.05 μB.", "The easiest direction is b. Spins along [1 0 0.86] cost 0.0073 meV per magnetic atom more, and along [1 0 −0.56], the hardest, 0.1468. The barrier between the first two is K = 0.0174 MJ/m³, to within about 0.0056 from the k-points and how they are summed.", "In meV per magnetic atom, the energy along [1 0 0.86] less that along b is made of +0.0142 from spin–orbit coupling in second variation with smearing, −0.0013 from removing the smearing and −0.0055 from the dipolar fields between the atoms (without a sample's shape). Half the change in each element's spin–orbit energy is La −0.0169, Fe +0.0303, Al +0.0008. That splits what two elements cause together equally between them, and would add up to the first part if second order were exact.", "Orbital moments are means over a site's atoms, projected on orthogonalised (Löwdin) atomic orbitals, in second variation, and positive where parallel to the atom's spin.", "The dipolar part is summed over the spin density of the run without spin–orbit coupling. It leaves out each atom's field on itself, taking an atom to be all the points that lie nearest to it. With touching spheres as the atoms, it would be −0.0058 meV per magnetic atom, in place of −0.0055.", "In its projected form, r²SCAN sees the spin density only along the direction that is being tested, so a tilt of the spins away from that direction has no exchange field. Symmetry lets the spins cant when they lie along some of these directions. The projected form leaves out the energy of that canting, which can exceed the whole anisotropy, and reverse its sign.", "The finest k-mesh has 1,920 points. The directions' energies are summed on it by tetrahedra, which have no smearing but converge more slowly with the k-mesh. The density, the spin and orbital moments and the elements' shares have a Gaussian smearing of 0.1 eV. The PAW data and the cutoff, of 561 eV, are the defaults of the DFT code.", "The remaining notes are on the crystal's structure and ground state.", "The magnetic order is undecided, since the lowest states are too close to rank with confidence."]}, "run_times": {"this_property": ["r²SCAN single point (13 atoms, 240 k-points, spin-polarised): 56 s on 4 vCPUs (Intel Xeon).", "NumPy and SciPy, dipolar sum over the spin density: 10 s on 4 vCPUs (Intel Xeon).", "r²SCAN single point with force-theorem magnetic anisotropy, continued from the converged state (13 atoms, 240 k-points, 1,920-point k-mesh for the non-self-consistent bands, spin-polarised): 8.9 min on 4 vCPUs (Intel Xeon).", "Together these used 40 vCPU-minutes."]}}